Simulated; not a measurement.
{"formula": "Ta2Co3P", "space_group": "P6_3/mmc", "property": "a calculation that gave no result", "of": {"calculation": "magnetocrystalline anisotropy", "settings": {"functional": "r2SCAN", "self-consistent": false}}, "method": {"name": "magnetocrystalline anisotropy, for the crystal as relaxed in r²SCAN", "program": "dft"}, "notes": ["The remaining notes are on the crystal's structure and ground state.", "r²SCAN puts the magnetic metals Cr, Fe and Co too low in energy beside many of their compounds, so one that has been made can seem unstable, most of all where that element is among its competing phases."], "caution": "The crystal's structure or ground state is in some doubt; see the notes after the results.", "structure": {"cell": {"a": 4.786, "c": 7.404}, "sites": [["Ta", "4f", "1/3", "2/3", 0.0607], ["Co", "6h", 0.8327, 0.6654, 0.25], ["P", "2a", 0, 0, 0]], "relaxed_in": "r²SCAN", "starting_structure": "a calculated one from the Alexandria database"}, "ground_state": {"method": "r²SCAN", "program": "dft", "energy_above_hull_meV_per_atom": 56, "magnetic_order": "ferromagnetic", "kind_of_order_is_decided_in_this_method": false}, "notes_on_the_results": {"notes": ["The anisotropy is not settled, since the spins' response to spin–orbit coupling could not be solved.", "The remaining notes are on the crystal's structure and ground state.", "The magnetic order is undecided, since the lowest states are too close to rank with confidence. DFT often gives a metal weak moments that the real one lacks, so this one's may not be real."]}, "run_times": {"this_calculation": ["r²SCAN single point with force-theorem magnetic anisotropy, stopped by an error (12 atoms, 320 k-points, spin-polarised): 20 s on 16 vCPUs (AMD EPYC)."]}}